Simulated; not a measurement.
{"formula": "Sr3Ag2Au", "space_group": "Cmmm", "property": "relaxed structure and formation energy", "method": {"name": "r²SCAN", "program": "dft", "known_error": "On alloys and other crystals with few anions or none in our tests, it missed measured formation enthalpies by 0.05 eV per atom and volumes by 1.5% on average. Its competing phases and elements may have used any of our builds. Put on one zero, their energies agreed within 0.13 meV per atom in nine of ten, but about one magnetic run in fifty ended in another state."}, "notes": ["A learned potential took the relaxation's first steps, and DFT finished it. No distortion of lower symmetry was looked for, except any that an order of spins or orbitals brings, so the crystal may be unstable against one.", "The values with spin–orbit coupling rest on a further run, with no atom moved. All the others leave it out.", "The hull is built from a list of measured and predicted phases of these elements, in the same method. Most of those were relaxed by a learned potential and then loosely by DFT, which in a few left the potential's cell as it was.", "In our tests the cohesive energies of 22 transition metals missed by 0.4 eV per atom on average, and a compound carries its elements' errors in proportion.", "The states at the Fermi level are averaged over about 0.1 eV.", "A label such as Sr1 counts that element's sites, in the structure's order.", "The formation energy is relative to fcc Sr (ferromagnetic in r²SCAN, unlike the real metal; the moments lower that metal by about 8 meV per Sr atom), fcc Ag and fcc Au.", "Our list of phases has no other structure of this formula, so none was compared."], "structure": {"cell": {"a": 5.454, "b": 16.394, "c": 3.869}, "sites": [["Sr", "2a", 0, 0, 0], ["Sr", "4i", 0, 0.3385, 0], ["Ag", "4j", 0, 0.1726, 0.5], ["Au", "2c", 0.5, 0, 0.5]], "relaxed_in": "r²SCAN", "before_relaxation": {"source": "a calculated one from the Alexandria database", "space_group": "Cmmm", "cell": {"a": 5.501, "b": 16.437, "c": 3.928}, "sites": [["Sr", "2a", 0, 0, 0], ["Sr", "4i", 0, 0.3383, 0], ["Ag", "4j", 0, 0.1721, 0.5], ["Au", "2c", 0.5, 0, 0.5]]}}, "values": {"formation_energy_eV_per_atom": -0.408, "energy_above_hull_meV_per_atom": 61, "cohesive_energy_eV_per_atom": 2.83, "band_gap_eV": 0.0, "states_at_fermi_level_per_eV_per_atom": 0.76, "unenhanced_sommerfeld_coefficient_mJ_per_K2_per_mol_of_atoms": 1.8, "density_g_per_cm3": 6.49, "volume_Å3_per_atom": 28.83, "magnetic_order": "none", "formation_energy_with_spin_orbit_eV_per_atom": -0.409, "band_gap_with_spin_orbit_eV": 0.0, "states_at_fermi_level_with_spin_orbit_per_eV_per_atom": 0.73, "dimensions_of_bonding": 3, "is_polar": false, "nearest_neighbours_Å": {"Sr–Au": 3.28, "Sr–Ag": 3.34}, "neighbours": {"Sr1": "4 Au at 3.34 Å, 4 Ag at 3.43 Å and 6 Sr (4 at 3.80 and 2 at 3.87 Å)", "Sr2": "2 Au at 3.28 Å, 6 Ag (2 at 3.34 and 4 at 3.35 Å) and 6 Sr (2 at 3.80, 2 at 3.87 and 2 at 3.98 Å)", "Ag": "8 Sr (2 at 3.34, 4 at 3.35 and 2 at 3.43 Å) and 2 Ag at 3.73 Å", "Au": "8 Sr (4 at 3.28 and 4 at 3.34 Å) [cube]"}, "shortest_distances_of_other_pairs_Å": {"Au–Au": 3.87, "Ag–Au": 3.93}, "lowest_mixture_of_other_formulas": [{"formula": "Sr2AgAu", "space_group": "Pmc2_1", "share_of_atoms": 0.667, "formation_energy_eV_per_atom": -0.56, "structure_is_from": "OQMD"}, {"formula": "SrAg", "space_group": "Pnma", "share_of_atoms": 0.333, "formation_energy_eV_per_atom": -0.289, "structure_is_from": "the Materials Project"}], "energy_above_that_mixture_meV_per_atom": 61}, "notes_on_the_results": {"notes": ["No lower state came from starting with parallel or opposed spins."]}, "run_times": {"relaxation_and_ground_state": ["The learned potential PET-MAD, first guess at the structure, which DFT may not use (6 atoms): 19 s on 4 vCPUs (Intel Xeon).", "r²SCAN single point, 10 runs: from 6 s (6 atoms, 224 k-points, light settings) to 27 s (12 atoms, 112 k-points, spin-polarised, light settings) on 4 vCPUs (AMD EPYC), summing to 2.2 min.", "r²SCAN single point, 3 runs (12 atoms, 120 k-points, spin-polarised, light settings): 8 to 9 s each on 16 vCPUs (AMD EPYC), summing to 25 s.", "r²SCAN relaxation (6 atoms, 240 k-points, 4 steps): 15 s on 4 vCPUs (AMD EPYC).", "r²SCAN relaxation (6 atoms, 486 k-points, 4 steps): 12 s on 16 vCPUs (AMD EPYC).", "r²SCAN single point with band energies (6 atoms, 240 k-points, bands at 220 k-points): 8 s on 16 vCPUs (AMD EPYC).", "r²SCAN single point with density of states (6 atoms, 140 k-points, 1,120-point k-mesh for the density of states): 23 s on 4 vCPUs (AMD EPYC).", "r²SCAN+SOC single point with density of states (6 atoms, 140 k-points, 1,120-point k-mesh for the density of states): 27 s on 16 vCPUs (AMD EPYC).", "Together these used 32 vCPU-minutes."]}}